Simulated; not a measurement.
{"formula": "BaCoF4", "space_group": "Cmc2_1", "property": "the electronic and static permittivities, Born charges and optical vibrations at Γ", "method": {"name": "the dielectric response, starting from the crystal as relaxed in PBEsol", "program": "our DFT code", "run_in": "PBEsol", "as_run": ["Our DFT code calculated the response to a field and the vibrations at Γ by perturbation theory in PBEsol, for the relaxed crystal, in its magnetic order and averaged over that order's domains."], "by_quantity": ["birefringence: PBEsol, of the electrons alone, at long wavelengths; in size", "refractive index: PBEsol, of the electrons alone, at long wavelengths"], "in_general": "Perturbation theory gives the electronic permittivity and, except in most magnets, the Born charges. Where it can't take the ground state's functional, another stands in. Harmonic vibrations give the ions' part. Against measurements, r²SCAN's electronic permittivity was typically 5% off (HSE06's 2%), at worst 31% high or 66% low, and the top frequency 3%. Across 120 crystals, r²SCAN's static permittivity was typically 4% off below 20, and 21% above. Our DFT code gives the electrons' response and force constants. A repeat uses VASP. Our own scripts take slopes where runs give only forces or Berry phases, impose symmetry and sum rules, find the modes, and apply Gonze and Lee's formulas.", "caveats": ["In our tests r²SCAN's ε∞ was 7% above measurement in GaAs, but 29% in Cu₂O, whose band edge has d states."]}, "notes": ["Our DFT code calculated the response to a field and the vibrations at Γ by perturbation theory in PBEsol, for the relaxed crystal, in its magnetic order and averaged over that order's domains."], "caution": "Some of these results are doubtful; see the notes after them.", "structure": {"cell": {"a": 4.16, "b": 14.517, "c": 5.797}, "sites": [["Ba", "4a", 0, 0.1464, 0], ["Co", "4a", 0, 0.4124, 0.0453], ["F", "4a", 0, 0.0787, 0.5531], ["F", "4a", 0, 0.2994, 0.2419], ["F", "4a", 0, 0.3344, 0.767], ["F", "4a", 0, 0.4709, 0.3663]], "relaxed_in": "PBEsol", "starting_structure": "a measured one from the Crystallography Open Database"}, "values": {"electronic_permittivity": 3.27, "static_permittivity": 13.8, "refractive_index": 1.808, "birefringence": 0.133, "lowest_optical_vibration_at_Γ_in_cm⁻¹": 44, "highest_vibration_at_Γ_without_the_longitudinal_shift_in_cm⁻¹": 449, "highest_vibration_at_Γ_with_the_longitudinal_shift_in_cm⁻¹": 474}, "notes_on_the_results": {"notes": ["Electronic permittivity ε∞, with the ions held: 3.39 along a, 2.97 along b and 3.45 along c, with a mean of 3.27. Well below the gap and above the vibrations, the mean gives a refractive index of 1.808, and the birefringence is 0.133. In PBEsol, whose gaps are usually too narrow, the least direct gap is only 0.42 eV, so the index and the figures that follow from it may be too large. In our tests r²SCAN's ε∞ was 7% above measurement in GaAs, but 29% in Cu₂O, whose band edge has d states.", "Born charges in e, as means over directions: Ba +2.75 (principal values +2.38, +2.93 and +2.95), Co +2.19, F1 −1.21 (principal values −1.96, −0.96 and −0.71), F2 −1.32 (principal values −1.67, −1.21 and −1.09), F3 −1.30 (principal values −1.67, −1.22 and −1.01), F4 −1.11 (principal values −1.53, −0.93 and −0.88). For a shift and a field along c they are +2.75, +2.25, −0.92, −1.21, −1.51 and −1.35.", "Static permittivity, with the ions free and the cell held: 9.70 along a, 21.9 along b and 9.86 along c, with a mean of 13.8. Of the 10.6 that the ions add to the mean, 4.93 comes from the vibration at 44 cm⁻¹ (kinetic energy 59% Ba and 33% F) and 1.36 from that at 211 cm⁻¹ (71% F and 25% Co). The polar vibrations' mean frequency, weighted by what each adds and taken over inverse squares, is 61 cm⁻¹.", "Optical vibrations at Γ, without the longitudinal shift, run from 44 to 449 cm⁻¹, and number 33. The lowest one's kinetic energy is 59% Ba and 33% F, and the highest one's 94% F. With the field that a long polar wave brings, the highest frequency in any direction is 474 cm⁻¹, and that vibration's kinetic energy is 75% F and 24% Co."], "on_the_method": {"caveats": ["In PBEsol, whose gaps are usually too narrow, the least direct gap is only 0.42 eV, so the index and the figures that follow from it may be too large."]}}, "run_times": {"this_calculation": ["Our DFT code, PBEsol DFPT Γ-point phonons, permittivity and Born charges with their ground state (24 atoms, 144 k-points, 288-point k-mesh for the field's response in a reduced basis, spin-polarised): 69 min on 32 vCPUs (AMD EPYC)."]}}